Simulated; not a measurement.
{"formula": "TlCr2V3S8", "space_group": "Cm", "property": "band gap and magnetic moments under pressure", "method": {"name": "r²SCAN, from cells of slightly less and more volume with the shape and atoms relaxed, at 0 K", "program": "dft", "known_error": "In our tests of r²SCAN on nine mostly stiff crystals without moments, the gap's dE/d ln V was on average 1.0 eV from the measured one and its dE/dP 7 meV per GPa, though a soft crystal's error per GPa can be many times that, and those tests say nothing of a magnet's slopes."}, "notes": ["The slopes leave out spin–orbit coupling, which can change them.", "The remaining notes are on the crystal's structure and ground state.", "r²SCAN can choose the wrong magnetic order, or give one to a crystal that really has none."], "caution": "Some of these results are doubtful; see the notes after them.", "values": {"gap_slope_with_pressure_meV_per_GPa": -11.3, "gap_slope_with_log_volume_eV": 0.7, "least_direct_gap_slope_with_log_volume_eV": 1.64, "log_moment_slope_with_log_volume": 0.46, "hydrostatic_bulk_modulus_GPa": 61.8}, "structure": {"cell": {"a": 17.646, "b": 3.478, "c": 8.695, "beta": 104.15}, "sites": [["Tl", "2a", 0, 0, 0], ["Cr", "2a", 0.1981, 0, 0.828], ["Cr", "2a", 0.7883, 0, 0.1621], ["V", "2a", 0.1493, 0, 0.4705], ["V", "2a", 0.4874, 0, 0.5015], ["V", "2a", 0.844, 0, 0.5161], ["S", "2a", 0.0676, 0, 0.6539], ["S", "2a", 0.2575, 0, 0.3406], ["S", "2a", 0.3228, 0, 0.0074], ["S", "2a", 0.4081, 0, 0.682], ["S", "2a", 0.5775, 0, 0.3196], ["S", "2a", 0.664, 0, 0.9832], ["S", "2a", 0.7333, 0, 0.6514], ["S", "2a", 0.9203, 0, 0.3332]], "relaxed_in": "r²SCAN", "starting_structure": "a calculated one from the Materials Project"}, "ground_state": {"method": "r²SCAN", "program": "dft", "energy_above_hull_meV_per_atom": 5, "band_gap_eV": 0.46, "band_gap_with_spin_orbit_eV": 0.46, "magnetic_order": "ferrimagnetic"}, "notes_on_the_results": {"notes": ["With 2% less and more volume (steps of 0.02 in ln V), and the shape and atoms relaxed, in the same magnetic order, the pressure changes by +1.29 and −1.18 GPa, which is a bulk modulus of 61.8 GPa. Each 1% of volume changes a by 0.36%, b by 0.27% and c by 0.43%, and the angles too.", "The r²SCAN gap changes by −17 meV when squeezed and by +11 meV when stretched, so dE/d ln V is 0.70 eV and dE/dP is −11.3 meV per GPa.", "The least direct gap changes by −33 meV when squeezed and by +32 meV when stretched, so its dE/d ln V is 1.64 eV and its dE/dP is −26.5 meV per GPa.", "The integral of the spin density's size, which is 0.92 μB per atom, changes by −0.95% when squeezed and by +0.91% when stretched, so d ln m/d ln V is 0.46. The net moment doesn't change.", "A slope of under 1 eV in the volume is within the method's error, so even its sign is unsure.", "The remaining notes are on the crystal's structure and ground state.", "The crystal's relaxation began in space group C2/m with 14 atoms in the primitive cell, and didn't keep that symmetry.", "Against the structure on which the magnetic orders were first compared, the lowest one's relaxation shifts atoms by up to 0.14 Å.", "Without a U, the gap in r²SCAN of a compound with moments on an open d shell can be several times too narrow."]}, "run_times": {"this_property": ["r²SCAN relaxation in a fixed cell, 7 runs (14 atoms, 192 k-points, spin-polarised): from 37 s (1 step) to 1.9 min (6 steps) on 16 vCPUs (AMD EPYC), summing to 9.8 min.", "r²SCAN single point with band energies, 3 runs (14 atoms, 192 k-points, spin-polarised): from 35 s (bands at 54 k-points) to 44 s (bands at 55 k-points) on 16 vCPUs (AMD EPYC), summing to 1.9 min.", "Together these used 3.1 vCPU-hours."]}}